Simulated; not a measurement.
{"material": "amorphous Dy₀.₆Hf₀.₄O₁.₇ on SiGe₃", "family": "amorphous insulators on silicon, germanium and other cubic channels", "design": {"channel": "SiGe3", "host": "Dy", "guest": "Hf", "share": 0.4, "nitrogen": 0}, "what": "one periodic stack of amorphous Dy₀.₆Hf₀.₄O₁.₇ and SiGe₃(001), with two interfaces", "formula": "Dy26Hf17Ge64O89Si24", "method": "A stack is periodic, with two abrupt interfaces on SiGe₃(001), and has no native oxide, interlayer, hydrogen or fixed charge. The insulator has just enough extra anions to take the electrons of the faces' cut bonds. The channel is an unstrained, ordered cell of eight atoms, and not a random alloy. The insulator was melted and quenched between the faces by the learned potential PET-MAD, with every mass set to 25 u, under restraints that keep the channel whole, its back bonds free of anions, the anions apart and the film unpolarised. Then r²SCAN relaxed it for up to about eight steps at one k-point, with the channel's inner planes held, and lined up the two sides by the potentials at their atoms. The insulator's edges are medians over 6 cells of the glass alone, which PET-MAD quenched and r²SCAN relaxed. They are from PBE0 with 1/ε∞ of exact exchange, in one snapshot of PET-MAD's zero-point and 300 K vibrations. The channel's edges are HSE06's at r²SCAN's lattice, with the valence edge raised as spin–orbit coupling raises r²SCAN's. The code is our DFT code, but for the channel's lattice and spin–orbit shift and the glass's ε∞, which are VASP's.", "check_against_measurements": {"summary": "This method failed its check, against internal photoemission from one group on 12 channels and photoemission from seven groups on silicon. Between channels, a change in the insulator's conduction edge over the channel's valence edge was 0.68 eV off (root mean square), where 0.5 was allowed and predicting no change gives 0.70. A change of insulator was 0.69 eV off for electrons, against 0.64, and 0.87 for holes, against 0.92. Without silica, both were about twice as far off as predicting no change. Against internal photoemission, the conduction edges of insulators other than silica lay 0.5 eV too low on silicon, on average, and 0.5 eV too high on germanium. Barriers for holes were 0.7 eV too high on average, and Al₂O₃'s and HfO₂'s on silicon 0.9 to 2.3 eV too high. Nine of the alloy channels weren't compared, SiGe among them. The channel's gap, which the barrier for electrons subtracts, is unchecked, as are the density, the permittivity and the bonds.", "properties": {}}, "known_limit": "Where our DFT code holds a lanthanide's 4f shell in the core, it uses pslibrary's PAW files with an added f projector. That projector was set by agreement with VASP, so a repeat in VASP isn't wholly independent.", "caveats": ["The potential feels no long-range field, and it sets where the ions near the interface end up, and so the interface's dipole. Melting eight pairs again in r²SCAN moved their mean barriers by up to 0.7 eV, and the standard errors leave that out.", "A stack has a gap if r²SCAN gives it over 0.3 eV at its one k-point. The others are averaged in, and the mean is unsound if they are the majority.", "The learned potential treated Dy as Y. DFT has Dy with its 4f shell in the core, so the edges leave out any 4f levels.", "By our own rule, a cell is partly crystallised if its cations' strongest Bragg peak is over half a perfect crystal's. Glassy ones have 0.15 to 0.4 of it, and some lie between.", "The hybrid's gaps of these glasses can miss those of real films by about 2 eV either way. Silica's is 9.9 eV against a measured 8.9 (Afanas'ev and Stesmans, 2000)."], "this_stack": {"electron_barrier_ev": 2.047, "hole_barrier_ev": 3.197, "r2scan_gap_at_one_k_point_ev": 1.042}, "mean_of_all_stacks": {"electron_barrier_ev": 2.362, "hole_barrier_ev": 2.882, "percent_with_a_gap": 70.0}, "partly_crystallised": false, "strongest_bragg_peak_of_the_cations": 0.212, "mean_atom_of_the_channel_faces": {"bonds_to_insulator_anions": 2.0, "bonds_to_insulator_cations": 0.0, "bonds_along_the_face": 0.125, "share_with_under_four_bonds": 0.0}, "largest_force_left_ev_angstrom": 0.124, "quench_ps": 13.8, "structure_from_learned_potential": {"lattice_angstrom": [[11.229, 0.0, 0.0], [0.0, 11.229, 0.0], [0.0, 0.0, 30.897]], "sites_fractional": [["Ge", 0.0552, 0.0463, 0.4541], ["Ge", 0.2146, 0.2099, 0.4524], ["Ge", 0.0231, 0.5226, 0.4531], ["Ge", 0.229, 0.7455, 0.4453], ["Ge", 0.5196, 0.0019, 0.4494], ["Ge", 0.7216, 0.231, 0.454], ["Ge", 0.5375, 0.5273, 0.4672], ["Ge", 0.7357, 0.7259, 0.4532], ["Ge", 0.373, 0.1218, 0.4081], ["Ge", 0.3755, 0.6118, 0.4103], ["Ge", 0.8748, 0.1188, 0.413], ["Ge", 0.8777, 0.6225, 0.4067], ["Si", 0.1294, 0.3729, 0.4099], ["Si", 0.1224, 0.8896, 0.4045], ["Si", 0.6188, 0.3828, 0.4098], ["Si", 0.6245, 0.8605, 0.4046], ["Si", 0.2528, 0.0001, 0.3618], ["Si", 0.2473, 0.4945, 0.3636], ["Si", 0.7509, 0.9936, 0.3652], ["Si", 0.7487, 0.4962, 0.3643], ["Ge", 0.9965, 0.2509, 0.3659], ["Ge", 0.9999, 0.7553, 0.3631], ["Ge", 0.4992, 0.2548, 0.3647], ["Ge", 0.4919, 0.7436, 0.3629], ["Ge", 0.1264, 0.1236, 0.318], ["Ge", 0.3736, 0.3764, 0.318], ["Ge", 0.1264, 0.6236, 0.318], ["Ge", 0.3736, 0.8764, 0.318], ["Ge", 0.6264, 0.1236, 0.318], ["Ge", 0.8736, 0.3764, 0.318], ["Ge", 0.6264, 0.6236, 0.318], ["Ge", 0.8736, 0.8764, 0.318], ["Ge", 0.0014, 0.9986, 0.2716], ["Ge", 0.2486, 0.2514, 0.2716], ["Ge", 0.0014, 0.4986, 0.2716], ["Ge", 0.2486, 0.7514, 0.2716], ["Ge", 0.5014, 0.9986, 0.2716], ["Ge", 0.7486, 0.2514, 0.2716], ["Ge", 0.5014, 0.4986, 0.2716], ["Ge", 0.7486, 0.7514, 0.2716], ["Ge", 0.3736, 0.1236, 0.2261], ["Ge", 0.3736, 0.6236, 0.2261], ["Ge", 0.8736, 0.1236, 0.2261], ["Ge", 0.8736, 0.6236, 0.2261], ["Si", 0.1264, 0.3764, 0.2261], ["Si", 0.1264, 0.8764, 0.2261], ["Si", 0.6264, 0.3764, 0.2261], ["Si", 0.6264, 0.8764, 0.2261], ["Si", 0.2486, 0.9986, 0.1817], ["Si", 0.2486, 0.4986, 0.1817], ["Si", 0.7486, 0.9986, 0.1817], ["Si", 0.7486, 0.4986, 0.1817], ["Ge", 0.0014, 0.2514, 0.1817], ["Ge", 0.0014, 0.7514, 0.1817], ["Ge", 0.5014, 0.2514, 0.1817], ["Ge", 0.5014, 0.7514, 0.1817], ["Ge", 0.1264, 0.1236, 0.1363], ["Ge", 0.3736, 0.3764, 0.1363], ["Ge", 0.1264, 0.6236, 0.1363], ["Ge", 0.3736, 0.8764, 0.1363], ["Ge", 0.6264, 0.1236, 0.1363], ["Ge", 0.8736, 0.3764, 0.1363], ["Ge", 0.6264, 0.6236, 0.1363], ["Ge", 0.8736, 0.8764, 0.1363], ["Ge", 0.9998, 0.0021, 0.0871], ["Ge", 0.253, 0.2488, 0.0908], ["Ge", 0.0034, 0.4993, 0.0876], ["Ge", 0.2499, 0.749, 0.085], ["Ge", 0.5101, 0.9938, 0.0855], ["Ge", 0.7537, 0.2484, 0.0862], ["Ge", 0.5061, 0.4927, 0.089], ["Ge", 0.7497, 0.7564, 0.0875], ["Ge", 0.3745, 0.1215, 0.0441], ["Ge", 0.378, 0.6063, 0.0414], ["Ge", 0.8608, 0.108, 0.0372], ["Ge", 0.8691, 0.6239, 0.0428], ["Si", 0.1368, 0.3737, 0.0445], ["Si", 0.1278, 0.8831, 0.0385], ["Si", 0.6322, 0.3791, 0.0393], ["Si", 0.6511, 0.8863, 0.034], ["Si", 0.2271, 0.0376, 0.9961], ["Si", 0.2833, 0.4515, 0.9959], ["Si", 0.7712, 0.9424, 0.9609], ["Si", 0.7346, 0.5227, 0.9935], ["Ge", 0.0155, 0.2386, 0.0014], ["Ge", 0.9846, 0.7607, 0.996], ["Ge", 0.4969, 0.2489, 0.9958], ["Ge", 0.5283, 0.7268, 0.0026], ["O", 0.2686, 0.2207, 0.5062], ["O", 0.6112, 0.9904, 0.8269], ["O", 0.8058, 0.6389, 0.6548], ["O", 0.0418, 0.6799, 0.9512], ["Dy", 0.3171, 0.7615, 0.8172], ["O", 0.4774, 0.7917, 0.8592], ["O", 0.9403, 0.7943, 0.8231], ["O", 0.2115, 0.3514, 0.6004], ["O", 0.1631, 0.8689, 0.8041], ["O", 0.5275, 0.1858, 0.943], ["O", 0.0588, 0.9781, 0.8804], ["Hf", 0.5853, 0.433, 0.6425], ["Dy", 0.8198, 0.9646, 0.8015], ["O", 0.3192, 0.3716, 0.8768], ["Dy", 0.9833, 0.0598, 0.7184], ["O", 0.3917, 0.1718, 0.5813], ["Dy", 0.657, 0.9406, 0.5353], ["Hf", 0.5112, 0.149, 0.6286], ["O", 0.9053, 0.9274, 0.6599], ["Dy", 0.878, 0.2609, 0.7971], ["O", 0.4159, 0.4632, 0.6156], ["Dy", 0.9698, 0.1534, 0.8991], ["O", 0.2274, 0.3973, 0.7814], ["O", 0.4926, 0.6621, 0.7713], ["Dy", 0.0261, 0.7849, 0.8886], ["O", 0.1213, 0.1271, 0.9789], ["O", 0.3406, 0.018, 0.8609], ["O", 0.7438, 0.3594, 0.6684], ["O", 0.7971, 0.8624, 0.5797], ["O", 0.8085, 0.1149, 0.7519], ["O", 0.1299, 0.5109, 0.8738], ["O", 0.9799, 0.4977, 0.5063], ["O", 0.2665, 0.8209, 0.493], ["O", 0.6218, 0.281, 0.6003], ["O", 0.8959, 0.622, 0.8826], ["O", 0.4231, 0.9029, 0.7784], ["O", 0.4339, 0.0221, 0.6662], ["Dy", 0.656, 0.0879, 0.8911], ["Hf", 0.7306, 0.6966, 0.5999], ["O", 0.809, 0.0722, 0.9403], ["O", 0.7583, 0.6409, 0.7586], ["Hf", 0.7491, 0.9689, 0.633], ["O", 0.2152, 0.173, 0.6885], ["O", 0.0869, 0.4088, 0.6667], ["Dy", 0.8013, 0.7695, 0.707], ["O", 0.6433, 0.6292, 0.9753], ["O", 0.7121, 0.7662, 0.8387], ["O", 0.8864, 0.6219, 0.5736], ["O", 0.4871, 0.4256, 0.5049], ["Hf", 0.2993, 0.5579, 0.8957], ["Hf", 0.0497, 0.7629, 0.7659], ["O", 0.5841, 0.0021, 0.5976], ["O", 0.9953, 0.3, 0.9482], ["O", 0.8147, 0.1256, 0.8527], ["O", 0.4817, 0.6741, 0.4781], ["Hf", 0.5817, 0.8111, 0.7963], ["Dy", 0.267, 0.0446, 0.5492], ["Dy", 0.346, 0.266, 0.7322], ["Dy", 0.0789, 0.4755, 0.7375], ["Dy", 0.6627, 0.2196, 0.722], ["Dy", 0.611, 0.6999, 0.9005], ["Hf", 0.3517, 0.5414, 0.7631], ["O", 0.6934, 0.5799, 0.4784], ["O", 0.8891, 0.8541, 0.9588], ["O", 0.9812, 0.3269, 0.8548], ["Dy", 0.3475, 0.1913, 0.9055], ["O", 0.0813, 0.8262, 0.5853], ["O", 0.0125, 0.0822, 0.7944], ["O", 0.4773, 0.4112, 0.7745], ["O", 0.1274, 0.0974, 0.5954], ["O", 0.4825, 0.9355, 0.4994], ["Dy", 0.941, 0.5193, 0.635], ["O", 0.6618, 0.8176, 0.6513], ["O", 0.9864, 0.5948, 0.7866], ["O", 0.0191, 0.6793, 0.7045], ["O", 0.1264, 0.6057, 0.6198], ["O", 0.685, 0.8773, 0.7527], ["Dy", 0.8013, 0.4621, 0.5367], ["Dy", 0.3142, 0.9604, 0.7174], ["Dy", 0.9848, 0.494, 0.9259], ["O", 0.6637, 0.5284, 0.5922], ["O", 0.4939, 0.2801, 0.6765], ["O", 0.9224, 0.8814, 0.747], ["Dy", 0.9774, 0.9807, 0.5728], ["O", 0.6721, 0.5242, 0.8292], ["Hf", 0.8347, 0.6355, 0.8229], ["O", 0.3691, 0.3432, 0.9758], ["O", 0.7752, 0.3025, 0.4989], ["O", 0.2365, 0.7371, 0.8861], ["O", 0.8919, 0.3692, 0.5913], ["Hf", 0.4553, 0.0719, 0.8092], ["O", 0.77, 0.8306, 0.4919], ["O", 0.2819, 0.1085, 0.7803], ["O", 0.3455, 0.5648, 0.8294], ["O", 0.5026, 0.2059, 0.8546], ["O", 0.8044, 0.4715, 0.953], ["O", 0.4996, 0.1566, 0.7551], ["Hf", 0.1558, 0.3613, 0.8415], ["O", 0.0636, 0.01, 0.5097], ["Hf", 0.2486, 0.4867, 0.6401], ["O", 0.3112, 0.8052, 0.6702], ["Hf", 0.1566, 0.0389, 0.8266], ["O", 0.4803, 0.5471, 0.9], ["Dy", 0.5076, 0.4177, 0.8474], ["O", 0.5753, 0.5251, 0.6977], ["O", 0.6718, 0.9003, 0.9246], ["Dy", 0.36, 0.8729, 0.9112], ["O", 0.9523, 0.1843, 0.6569], ["O", 0.8137, 0.0898, 0.5853], ["O", 0.005, 0.312, 0.7518], ["O", 0.6333, 0.1016, 0.473], ["O", 0.2207, 0.6664, 0.7616], ["Dy", 0.119, 0.7946, 0.6565], ["Dy", 0.0983, 0.6626, 0.5494], ["O", 0.729, 0.3615, 0.764], ["Hf", 0.4016, 0.7501, 0.5315], ["O", 0.5667, 0.7639, 0.5672], ["Dy", 0.3729, 0.3528, 0.5543], ["O", 0.1287, 0.9218, 0.7123], ["O", 0.6906, 0.1196, 0.6614], ["O", 0.3033, 0.0205, 0.9514], ["O", 0.1153, 0.6494, 0.4688], ["O", 0.1694, 0.1921, 0.8667], ["O", 0.293, 0.6219, 0.5495], ["O", 0.3497, 0.8833, 0.5737], ["Hf", 0.6372, 0.5122, 0.7581], ["O", 0.4685, 0.7659, 0.951], ["Dy", 0.4642, 0.8541, 0.6295], ["O", 0.2245, 0.5121, 0.9536], ["Hf", 0.7997, 0.2449, 0.6222], ["Hf", 0.1185, 0.2308, 0.64], ["O", 0.293, 0.4688, 0.7045]]}, "structure_after_r2scan": {"lattice_angstrom": [[11.229, 0.0, 0.0], [0.0, 11.229, 0.0], [0.0, 0.0, 30.897]], "sites_fractional": [["Ge", 0.0482, 0.0531, 0.4551], ["Ge", 0.2101, 0.2103, 0.4547], ["Ge", 0.0202, 0.5271, 0.4569], ["Ge", 0.2082, 0.7645, 0.4488], ["Ge", 0.5187, 0.9982, 0.4503], ["Ge", 0.7171, 0.2259, 0.4578], ["Ge", 0.5468, 0.4996, 0.47], ["Ge", 0.7338, 0.7274, 0.4564], ["Ge", 0.3687, 0.1195, 0.4108], ["Ge", 0.3583, 0.6457, 0.4111], ["Ge", 0.8706, 0.1244, 0.4144], ["Ge", 0.8735, 0.6214, 0.4097], ["Si", 0.129, 0.378, 0.4138], ["Si", 0.1088, 0.8976, 0.4045], ["Si", 0.6187, 0.3735, 0.4106], ["Si", 0.6288, 0.864, 0.406], ["Si", 0.2507, 0.9984, 0.3623], ["Si", 0.2512, 0.4967, 0.3667], ["Si", 0.7539, 0.9959, 0.3652], ["Si", 0.7473, 0.4949, 0.3652], ["Ge", 0.9985, 0.254, 0.3668], ["Ge", 0.9959, 0.7526, 0.3634], ["Ge", 0.4955, 0.2496, 0.3648], ["Ge", 0.4973, 0.7499, 0.3628], ["Ge", 0.1264, 0.1236, 0.318], ["Ge", 0.3736, 0.3764, 0.318], ["Ge", 0.1264, 0.6236, 0.318], ["Ge", 0.3736, 0.8764, 0.318], ["Ge", 0.6264, 0.1236, 0.318], ["Ge", 0.8736, 0.3764, 0.318], ["Ge", 0.6264, 0.6236, 0.318], ["Ge", 0.8736, 0.8764, 0.318], ["Ge", 0.0014, 0.9986, 0.2716], ["Ge", 0.2486, 0.2514, 0.2716], ["Ge", 0.0014, 0.4986, 0.2716], ["Ge", 0.2486, 0.7514, 0.2716], ["Ge", 0.5014, 0.9986, 0.2716], ["Ge", 0.7486, 0.2514, 0.2716], ["Ge", 0.5014, 0.4986, 0.2716], ["Ge", 0.7486, 0.7514, 0.2716], ["Ge", 0.3736, 0.1236, 0.2261], ["Ge", 0.3736, 0.6236, 0.2261], ["Ge", 0.8736, 0.1236, 0.2261], ["Ge", 0.8736, 0.6236, 0.2261], ["Si", 0.1264, 0.3764, 0.2261], ["Si", 0.1264, 0.8764, 0.2261], ["Si", 0.6264, 0.3764, 0.2261], ["Si", 0.6264, 0.8764, 0.2261], ["Si", 0.2486, 0.9986, 0.1817], ["Si", 0.2486, 0.4986, 0.1817], ["Si", 0.7486, 0.9986, 0.1817], ["Si", 0.7486, 0.4986, 0.1817], ["Ge", 0.0014, 0.2514, 0.1817], ["Ge", 0.0014, 0.7514, 0.1817], ["Ge", 0.5014, 0.2514, 0.1817], ["Ge", 0.5014, 0.7514, 0.1817], ["Ge", 0.1264, 0.1236, 0.1363], ["Ge", 0.3736, 0.3764, 0.1363], ["Ge", 0.1264, 0.6236, 0.1363], ["Ge", 0.3736, 0.8764, 0.1363], ["Ge", 0.6264, 0.1236, 0.1363], ["Ge", 0.8736, 0.3764, 0.1363], ["Ge", 0.6264, 0.6236, 0.1363], ["Ge", 0.8736, 0.8764, 0.1363], ["Ge", 0.9983, 0.0012, 0.0883], ["Ge", 0.2508, 0.2503, 0.092], ["Ge", 0.9999, 0.5011, 0.0893], ["Ge", 0.2473, 0.7482, 0.0861], ["Ge", 0.5083, 0.9947, 0.0868], ["Ge", 0.7514, 0.2495, 0.0875], ["Ge", 0.5016, 0.4944, 0.0895], ["Ge", 0.7475, 0.7569, 0.0885], ["Ge", 0.369, 0.1184, 0.0463], ["Ge", 0.3689, 0.6055, 0.0418], ["Ge", 0.8528, 0.1034, 0.0404], ["Ge", 0.8616, 0.6191, 0.0443], ["Si", 0.1278, 0.373, 0.047], ["Si", 0.1207, 0.876, 0.0395], ["Si", 0.6245, 0.3758, 0.0408], ["Si", 0.6439, 0.8853, 0.0353], ["Si", 0.2202, 0.0331, 0.0001], ["Si", 0.2689, 0.4514, 0.9982], ["Si", 0.7542, 0.9352, 0.9647], ["Si", 0.7219, 0.5213, 0.9962], ["Ge", 0.006, 0.2334, 0.0077], ["Ge", 0.9739, 0.7533, 0.9972], ["Ge", 0.483, 0.2494, 0.9982], ["Ge", 0.5174, 0.7285, 0.0048], ["O", 0.26, 0.2187, 0.5099], ["O", 0.5897, 0.9889, 0.8308], ["O", 0.7887, 0.6349, 0.6585], ["O", 0.0233, 0.6726, 0.9515], ["Dy", 0.2993, 0.7545, 0.8188], ["O", 0.4574, 0.7907, 0.8617], ["O", 0.9171, 0.7977, 0.8263], ["O", 0.1973, 0.3391, 0.6048], ["O", 0.1411, 0.8614, 0.8105], ["O", 0.5099, 0.184, 0.9459], ["O", 0.0435, 0.9735, 0.8852], ["Hf", 0.5703, 0.4282, 0.646], ["Dy", 0.7978, 0.9598, 0.8057], ["O", 0.2986, 0.3666, 0.8774], ["Dy", 0.9595, 0.0433, 0.7203], ["O", 0.3769, 0.1642, 0.5849], ["Dy", 0.6494, 0.9371, 0.5366], ["Hf", 0.4991, 0.1438, 0.6314], ["O", 0.8853, 0.9203, 0.6664], ["Dy", 0.8569, 0.2531, 0.8051], ["O", 0.4009, 0.4564, 0.6183], ["Dy", 0.9504, 0.1475, 0.9055], ["O", 0.2289, 0.3964, 0.7821], ["O", 0.4789, 0.6641, 0.7733], ["Dy", 0.0155, 0.7765, 0.8887], ["O", 0.1163, 0.1268, 0.9857], ["O", 0.3186, 0.0175, 0.8644], ["O", 0.7292, 0.3546, 0.673], ["O", 0.7858, 0.8582, 0.5832], ["O", 0.7933, 0.1142, 0.7559], ["O", 0.1093, 0.5049, 0.8718], ["O", 0.9728, 0.5028, 0.5105], ["O", 0.2602, 0.8388, 0.4952], ["O", 0.61, 0.2761, 0.6044], ["O", 0.8758, 0.6172, 0.8838], ["O", 0.4001, 0.9024, 0.7811], ["O", 0.4231, 0.018, 0.6695], ["Dy", 0.6358, 0.0816, 0.8957], ["Hf", 0.7178, 0.6913, 0.603], ["O", 0.7883, 0.0678, 0.9457], ["O", 0.746, 0.6364, 0.7606], ["Hf", 0.7359, 0.9654, 0.635], ["O", 0.199, 0.1602, 0.6927], ["O", 0.0736, 0.4005, 0.6735], ["Dy", 0.7786, 0.7679, 0.7098], ["O", 0.6309, 0.6284, 0.9787], ["O", 0.6909, 0.7659, 0.8409], ["O", 0.8756, 0.6178, 0.5791], ["O", 0.4954, 0.4171, 0.5132], ["Hf", 0.2779, 0.5457, 0.8956], ["Hf", 0.0333, 0.7663, 0.7678], ["O", 0.5727, 0.998, 0.5999], ["O", 0.9779, 0.2916, 0.9549], ["O", 0.7956, 0.1201, 0.8577], ["O", 0.4385, 0.6168, 0.4622], ["Hf", 0.56, 0.8127, 0.7991], ["Dy", 0.2455, 0.0441, 0.5508], ["Dy", 0.3302, 0.2646, 0.7361], ["Dy", 0.0759, 0.4885, 0.7428], ["Dy", 0.6465, 0.2161, 0.7254], ["Dy", 0.5907, 0.6955, 0.9025], ["Hf", 0.3459, 0.5389, 0.7635], ["O", 0.6764, 0.59, 0.4866], ["O", 0.8744, 0.8517, 0.9646], ["O", 0.95, 0.3241, 0.8674], ["Dy", 0.3273, 0.1893, 0.9071], ["O", 0.0641, 0.8207, 0.5882], ["O", 0.9921, 0.0807, 0.7975], ["O", 0.4694, 0.4087, 0.7766], ["O", 0.1088, 0.0868, 0.5997], ["O", 0.4875, 0.9099, 0.4975], ["Dy", 0.9283, 0.5179, 0.6404], ["O", 0.6452, 0.8144, 0.6535], ["O", 0.973, 0.6033, 0.7895], ["O", 0.0061, 0.6708, 0.7064], ["O", 0.114, 0.5988, 0.6233], ["O", 0.6652, 0.8775, 0.7557], ["Dy", 0.7936, 0.4601, 0.5407], ["Dy", 0.2945, 0.9634, 0.7194], ["Dy", 0.9625, 0.4775, 0.9235], ["O", 0.6524, 0.5237, 0.5966], ["O", 0.4797, 0.2749, 0.6794], ["O", 0.8988, 0.8759, 0.7508], ["Dy", 0.9621, 0.9731, 0.5711], ["O", 0.6528, 0.5235, 0.8313], ["Hf", 0.8171, 0.639, 0.8247], ["O", 0.3549, 0.3423, 0.9799], ["O", 0.7669, 0.3015, 0.5028], ["O", 0.2193, 0.7292, 0.8875], ["O", 0.8801, 0.3676, 0.5965], ["Hf", 0.4341, 0.0709, 0.8126], ["O", 0.771, 0.8276, 0.4969], ["O", 0.2621, 0.1076, 0.7839], ["O", 0.3368, 0.5613, 0.8305], ["O", 0.4809, 0.2021, 0.8582], ["O", 0.7884, 0.4687, 0.9553], ["O", 0.4828, 0.1577, 0.7595], ["Hf", 0.1199, 0.3539, 0.8388], ["O", 0.0572, 0.0135, 0.5115], ["Hf", 0.2337, 0.4768, 0.6429], ["O", 0.2927, 0.8096, 0.672], ["Hf", 0.136, 0.036, 0.8303], ["O", 0.4597, 0.5432, 0.9028], ["Dy", 0.4863, 0.4143, 0.8493], ["O", 0.5584, 0.5189, 0.7015], ["O", 0.6577, 0.8937, 0.9272], ["Dy", 0.3388, 0.8666, 0.9134], ["O", 0.937, 0.1815, 0.6635], ["O", 0.8064, 0.0866, 0.5899], ["O", 0.0123, 0.345, 0.7838], ["O", 0.6266, 0.097, 0.4788], ["O", 0.2037, 0.657, 0.7637], ["Dy", 0.1031, 0.7882, 0.6588], ["Dy", 0.0839, 0.6557, 0.5525], ["O", 0.7211, 0.3559, 0.7676], ["Hf", 0.3894, 0.7606, 0.5334], ["O", 0.5529, 0.7602, 0.5682], ["Dy", 0.3648, 0.3425, 0.5573], ["O", 0.109, 0.9069, 0.719], ["O", 0.6778, 0.1141, 0.6652], ["O", 0.2926, 0.0172, 0.9547], ["O", 0.1076, 0.658, 0.4743], ["O", 0.1428, 0.1902, 0.8685], ["O", 0.281, 0.6331, 0.5508], ["O", 0.339, 0.8836, 0.5752], ["Hf", 0.628, 0.5059, 0.7616], ["O", 0.4552, 0.7663, 0.9533], ["Dy", 0.4507, 0.8523, 0.6323], ["O", 0.2089, 0.5067, 0.9552], ["Hf", 0.7865, 0.2421, 0.6262], ["Hf", 0.1028, 0.2215, 0.6442], ["O", 0.2836, 0.4681, 0.7056]]}, "definitions": "The barrier for holes is the channel's valence edge less the insulator's, and that for electrons is the insulator's conduction edge less the channel's. By our own rule, the glass's valence edge passes over one filled level for every 20 anions, which in oxides usually puts it 0.2 to 0.7 eV under the highest, and with nitrogen can put it further. Its conduction edge passes over up to as many empty levels that are spread over fewer than ten atoms.", "run_times": ["r²SCAN and HSE06 on the channel's crystal in our DFT code (8 atoms): 227 s on 16 vCPUs (AMD EPYC).", "melt, quench and vibrations of the glass with PET-MAD, 6 runs (100 atoms): 856 to 1,541 s each on 4 vCPUs (AMD EPYC, Intel Xeon).", "r²SCAN relaxation of the glass in our DFT code, 6 runs (100 atoms): 119 to 404 s each on 16 vCPUs (AMD EPYC, Intel Xeon).", "levels of the glass in our DFT code, once with HSE06 and twice with dielectric-dependent PBE0, 6 runs (100 atoms): 365 to 754 s each on 16 vCPUs (AMD EPYC).", "melt and quench of the insulator on the channel with PET-MAD, 10 runs (220 atoms): 492 to 1,207 s each on 16 vCPUs (AMD EPYC, Intel Xeon).", "r²SCAN relaxation of the stack in our DFT code, 10 runs (220 atoms): 220 to 451 s each on 16 vCPUs (AMD EPYC)."]}